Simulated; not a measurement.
{"formula": "MgH2", "space_group": "P4_2/mnm", "property": "surface energy and band edges", "of": {"face": "(1 0 0)", "termination": "H, with Mg at 0.88 Å beneath it as cut"}, "method": {"name": "r²SCAN on a slab, with HSE06 for the band edges that are marked so", "program": "dft", "known_error": "In our tests on ten faces, ionisation energies were on average 0.4 eV off in HSE06 and 0.8 in r²SCAN, and up to 1.1 and 1.7 too low (MgO), and seven faces' affinities 0.3 and 0.4 eV off on average, and up to 0.9 and 1.2; the surface energy is untested."}, "notes": ["The band edges are the crystal's own, and leave out the face's states in the gap.", "The cut breaks 14.9 Mg–H (1.93 Å) bonds per nm², for the two new faces together.", "The slab is bare and stoichiometric. A learned potential (PET-OMat) chose its cut and starting positions, from which r²SCAN relaxed it, with its middle held. A reconstruction may have been missed.", "The remaining notes are on the crystal's structure and ground state.", "The gap in r²SCAN is typically 20 to 30% too narrow, by our tests."], "values": {"surface_energy_J_per_m2": 0.65, "ionisation_energy_eV": 6.95, "electron_affinity_eV": 2.56, "ionisation_energy_hse06_eV": 7.33, "electron_affinity_hse06_eV": 2.48, "gap_at_face_eV": 3.83, "filled_surface_states_above_valence_top_eV": 0.56, "tensile_surface_stress_averaged_over_directions_N_per_m": 0.6, "outer_atoms_move_out_from_slab_middle_A": {"H": 0.12}}, "structure": {"cell": {"a": 4.485, "c": 2.996}, "sites": [["Mg", "2a", 0, 0, 0], ["H", "4f", 0.3047, 0.3047, 0]], "relaxed_in": "r²SCAN", "starting_structure": "a measured one from the Crystallography Open Database", "slab": {"atoms": 30, "thickness_A": 22.4, "surface_cell": {"a": 3.0, "b": 4.48, "gamma": 90.0}}}, "ground_state": {"method": "r²SCAN", "program": "dft", "energy_above_hull_meV_per_atom": 0, "magnetic_order": "none"}, "run_times": {"this_property": ["The learned potential PET-OMat, first guess at the structure, which DFT may not use (6 atoms): 6 s on 4 vCPUs (Intel Xeon).", "The learned potential PET-OMat, screening and relaxations of candidate slabs, 3 runs (at most 128 atoms): from 32 s (1 face) to 4.2 min (13 faces) on 16 vCPUs (AMD EPYC), summing to 5.6 min.", "r²SCAN relaxation in a fixed cell, 5 runs (cell with vacuum): from 7 s (30 atoms, 12 k-points, 4 steps) to 12 s (30 atoms, 24 k-points, 4 steps) on 16 vCPUs (AMD EPYC), summing to 49 s.", "r²SCAN relaxation in a fixed cell (18 atoms, 24 k-points, cell with vacuum, 4 steps): 7 s on 4 vCPUs (AMD EPYC).", "r²SCAN single point, 10 runs: from 2 s (6 atoms, 210 k-points) to 21 s (30 atoms, 35 k-points, cell with vacuum) on 4 vCPUs (AMD EPYC), summing to 1.7 min.", "r²SCAN single point, 2 runs (cell with vacuum): 9 s (42 atoms, 28 k-points) and 9 s (48 atoms, 20 k-points) on 16 vCPUs (AMD EPYC).", "r²SCAN single point with band energies, 3 runs (cell with vacuum): from 14 s (42 atoms, 28 k-points, bands at 34 k-points) to 16 s (48 atoms, 20 k-points, bands at 33 k-points) on 16 vCPUs (AMD EPYC), summing to 45 s.", "r²SCAN single point with band energies, 2 runs (6 atoms, bands at 1 k-point): 5 s (108 k-points) and 5 s (175 k-points) on 4 vCPUs (AMD EPYC).", "HSE06 single point with band energies (6 atoms, 108 k-points, bands at 5 k-points): 7 s on 16 vCPUs (AMD EPYC).", "HSE06 single point, 3 runs (cell with vacuum): from 11 s (18 atoms, 15 k-points) to 17 s (30 atoms, 9 k-points) on 16 vCPUs (AMD EPYC), summing to 40 s.", "Together these used 2.3 vCPU-hours.", "These runs were for 3 cuts of its faces together."]}}